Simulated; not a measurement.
{"subject": "MgZnO₂ with Sb on 6.25% of the Zn sites (1.3×10²¹ cm⁻³)", "series": ["Dopants on 6.25% of the Zn sites of MgZnO₂ (1.3×10²¹ cm⁻³)", "Sb on Zn in MgZnO₂"], "host": {"name": "MgZnO₂", "space_group": "Pmc2_1", "conventional_vectors_ang": {"a": [-3.265, 0.0, 0.0], "b": [0.0, 5.614, 0.0], "c": [0.0, 0.0, -5.153]}, "about": "Its lattice was relaxed beforehand in our DFT code, with r²SCAN. It's an ordered model of an alloy whose real crystals are usually disordered.", "conduction_edge_at": "Γ", "valence_edge_at": "Γ"}, "cell": {"about": "One neutral dopant in a periodic cell with the undoped lattice, so the dopants form an ordered array, all of them substitutional, with no pairs, clusters or compensating defects. It doesn't show whether so much can be dissolved, or how much of it would be active in a real sample. In particular, one neutral dopant can't form a negative DX centre by taking another's electron.", "formula": "Mg16Zn15O32Sb", "nearest_dopants_apart_ang": 10.0, "vectors_ang": [[6.529, 5.614, 5.153], [-6.529, -5.614, 5.153], [6.529, -5.614, -5.153]]}, "structure": {"method": "r²SCAN in VASP 6.6.1 (our patched build), on a k-mesh of 3×3×3, through Γ, with our own optimiser. PBEsol first relaxed 6 starts with no symmetry in a cell of 64 atoms: the dopant on its site, with its neighbours moved out or in, with a bond broken in either of two ways, and shaken. r²SCAN then relaxed the lowest few there, each with the symmetry that it nearly had, and the best once more with no symmetry and a bond stretched. That search was repeated in a cell of 32 atoms, where free electrons cost more, and its best form, if new, was tried too. A form with less symmetry is taken only if it's lower by about 0.03 eV. In r²SCAN, a dopant whose valence differs from the replaced atom's began with a moment, and unless one is given lost it, or was lower without it. A hybrid's own relaxation, which wasn't run, might trap a carrier that this leaves free. This form came from a start that we added for this case, in this cell. ", "known_error": "The search can miss a lower form for a dopant with two or more spare electrons. ", "site": "Zn site, beside 4 O", "point_group": "m", "keeps_the_site's_symmetry": true, "dopant's_move_ang": 0.11, "bonds_ang": ["O 2.028", "O 2.032", "O 2.032", "O 2.660"], "the_replaced_atom's_bonds_ang": ["O 1.972", "O 1.983", "O 1.983", "O 1.991"], "atoms_near_the_dopant_ang": ["Sb 0.000 0.000 0.000", "O 0.000 1.862 0.803", "O -1.586 -0.907 0.891", "O 1.585 -0.907 0.891", "O 0.000 0.023 -2.660", "Mg -1.651 -2.805 0.140", "Mg 1.651 -2.805 0.140", "Zn 0.000 1.966 -2.616", "Zn 3.287 0.029 0.112", "Zn -3.287 0.028 0.112", "Mg -1.683 -0.926 -2.678", "Mg 1.683 -0.926 -2.678", "Mg -1.644 2.862 0.145", "Mg 1.644 2.862 0.145", "O 0.000 0.029 3.353", "Zn 0.000 1.912 2.884", "Mg -1.647 -0.897 2.920", "Mg 1.647 -0.896 2.920", "O -1.625 -2.699 -1.834", "O 1.624 -2.699 -1.834", "O 3.212 -0.003 -1.872", "O -3.212 -0.003 -1.872", "O 0.000 -3.671 0.679", "O -1.592 2.851 -1.826", "O 1.592 2.851 -1.826", "O 3.238 1.889 0.692", "O -3.238 1.889 0.692"], "other_forms": [{"energy_over_it_eV": 0.06, "site": "Zn site, beside 4 O", "point_group": "m", "keeps_the_site's_symmetry": true, "dopant's_move_ang": 0.04, "bonds_ang": ["O 2.145", "O 2.145", "O 2.151", "O 2.174"]}, {"energy_over_it_eV": 0.08, "site": "Zn site, beside 4 O", "point_group": "m", "keeps_the_site's_symmetry": true, "dopant's_move_ang": 0.31, "bonds_ang": ["O 2.174", "O 2.232", "O 2.265", "O 2.265"], "moment_bohr_magnetons": 0.96}], "notes": ["Another site or form lies close, and the other methods might prefer it."]}, "lattice_strain": {"method": "r²SCAN in VASP 6.6.1 (our patched build): the doped cell's stress, less the undoped cell's and corrected for the plane waves' cutoff and the forces left on its atoms, over the host's stiffness. This is the strain that would free the cell, to first order, averaged over the dopant's orientations. It includes the free carriers' own effect. The bands below are at the undoped lattice, and the gap's further change is the undoped host's under this strain, in r²SCAN.", "known_error": "Against measured lattices, for 17 dopants in Si, Ge, diamond, GaAs, GaSb and two oxides, the median error in the strain over the dopants' density was 0.25 Å³, or 9%, with every sign right, which passed our check. In those oxides, Nb's in SrTiO₃ was 1% too large, and Sn's in In₂O₃ 37% too small. It has no layered host.", "mean_linear_strain_percent": 0.606, "by_axis_percent": {"along a": 0.362, "along b": 0.472, "along c": 0.985}, "linear_strain_over_the_dopants'_density_ang3": 4.58, "gap's_further_change_eV": -0.066}, "bands": {"method": "Each method is a self-consistent run in VASP 6.6.1 (our patched build) on the structure above, with a Gaussian smearing of 0.08 eV and no spin–orbit coupling. Our own script unfolds its orbitals by projecting them on the host's Bloch states. A doped cell's band edge is where most of the weight of the host's edge state has gone, so the dopant's own states may lie in the gap beyond it. Where the dopant splits degenerate states, an edge or valley is the mean of those that fold onto one k-point of the cell. Changes are from the same cell with no dopant, and an edge's own shift is against the mean potential at the cores of the host's atoms beyond the dopant's neighbours. A share on an atom is that of the weight within all the atoms' spheres. Carriers count as free where over half of their orbital (or 35%, if that gives a whole number of them) lies on the host's few states nearest the edge, or nearly all on its nearest dozen, and the edge itself holds some. Two filled orbitals that share one such state evenly count as one. The plane waves reach 430 eV, with the PAW files Mg_GW, O_GW, Sb_GW and Zn_GW. The undoped host's Fermi surface for that many carriers comes from fine k-meshes of its primitive cell, in the same method, at 0 K, and gives the rigid bands' values. The unfolded band's shift and slope at one pair of k-points then give the values with the dopant, and those with the same carriers in a uniform background in its place. Those points lie away from the array's Bragg planes, on HSE06's surface for the nearest of 0.5, 1, 2 or 3 carriers in the cell. An ordered array also slows an orbital just by mixing in the host's states that it folds nearby, as a random alloy wouldn't. So the slope is divided by that which the same mixture of up to 14 of the nearest would have in the rigid bands. The Fermi level and the edges keep the array's repulsion between those states, except among nearly level ones, whose mean is taken. The optical mass is ne²/ε₀ωp², with ωp unscreened, so a measured plasma edge lies lower by about √ε∞. It has no enhancement by phonons. None of these functionals has the carriers' dynamical screening, which narrows a real doped crystal's gap, and only the hybrid has part of their exchange. The absorption edge is the lowest vertical transition that the carriers don't block, whether or not it's allowed, with no excitons or band tails. The band that holds no carriers is taken to shift as its edge does. The array folds host states near the conduction edge onto each other, and the dopant's self-consistent potential mixes them. The scattering potential is the root-mean-square matrix element between those that first become nearly level, about 1.26 eV from the edge and 0.74 Å⁻¹ apart, times the cell's volume. Where a second band is nearly level at the same wavevector, the mean includes the element with it too, which may be zero by symmetry. In the Born approximation the rate of scattering between them goes as its square. It isn't a mobility, and says nothing of scattering between other states. It's left out where the dopant mixes them strongly with further levels. Levels are from the doped cell's valence edge, and their ranges are over the k-points that were run. The dopant's own are the states with over a quarter of their weight on it, within the energies that were looked at. For these levels, an edge that isn't well defined is taken as the undoped cell's, aligned by the potential at the cores, or, in a cell with no free carriers or partly filled band, as its lowest empty level, if that is higher.", "known_error": "The masses missed our check against measured plasma energies: for 10 pairs of host and dopant, HSE06's median error was 32%, and the meta-GGAs' 19 to 34%. In HSE06, Mo in In₂O₃ got no mass, and counts as a miss. P in Ge was within 1%, Sn in In₂O₃ about 10% too light, C in GaAs 45% too heavy, and Nb in SrTiO₃ 65% too light. Two labs' masses for Al in ZnO themselves differ by a factor of 1.8. The rise of the absorption edge, or of the Fermi level over the valence edge, missed our check: for 10 donors in oxides and GaN, HSE06's was always above the measured one, by a median of 0.24 eV, or 82%, and the meta-GGAs' by 0.23 to 0.29 eV. It had the right order in 39 of the 41 pairs of one lab's samples that differ by over 0.05 eV. The gap's narrowing by carriers missed our check: for Si in β-Ga₂O₃ and Zn in GaAs, HSE06 gave only about 12% of that inferred from measurements, and the meta-GGAs about 5%. Which of a dopant's carriers are bound, and its own levels, weren't checked against measurements, and one dopant in a cell can't be a mixture of charge states. Mo on 6.25% of In₂O₃'s In sites has no free electrons here in HSE06, though measured Mo-doped films have 2 to 5×10²⁰ cm⁻³. In our tests on F in ZnO and Al in Si, a cutoff of 620 eV with finer grids moved the meta-GGAs' change of gap, Fermi level and mass by at most 1%. For Al in 54 atoms of Si, a finer k-mesh moved HSE06's by 3%, 1% and under 1%. The array's shape matters. For 147 dopants in two shapes of cell, scaled to one concentration, r²SCAN's change of gap differed by a median of 0.012 eV (28% of it), and for one in ten by over 0.04 eV, or more than its own size. Between two shapes of cell, for 120 donors and acceptors in r²SCAN, the dopant's effect on the Fermi level differed by a median of 0.006 eV (2% of its depth), and for one in ten by over 0.04 eV (9%). Its effect on the mass differed by under 4% of the mass for nine in ten.", "HSE06, a screened hybrid": {"k_mesh": "2×2×2, shifted off Γ", "spin": "It was run without spin.", "outcome": "Each dopant gives 1 free electron to the host's conduction band, or 1.3×10²¹ cm⁻³.", "undoped_gap_eV": 3.844, "gap_change_eV": 0.225, "conduction_edge": {"shift_eV": 0.196, "weight_kept_percent": 79, "on_the_dopant_percent": 8.5, "split_between": [{"shift_eV": -2.789, "weight_percent": 17}, {"shift_eV": 0.196, "weight_percent": 79}]}, "valence_edge": {"shift_eV": -0.029, "weight_kept_percent": 83, "on_the_dopant_percent": 0.0}, "free_electrons": {"with_the_dopant": {"fermi_level_above_the_conduction_edge_eV": 0.724, "fermi_level_above_the_valence_edge_eV": 4.793, "absorption_edge's_rise_eV": 0.962, "optical_mass_in_electron_masses": 0.618, "unscreened_plasma_energy_eV": 1.72}, "undoped_in_a_uniform_background": {"gap_change_eV": -0.164, "fermi_level_above_the_conduction_edge_eV": 1.144, "absorption_edge's_rise_eV": 0.993, "optical_mass_in_electron_masses": 0.473, "unscreened_plasma_energy_eV": 1.96}, "undoped_with_rigid_bands": {"fermi_level_above_the_conduction_edge_eV": 1.103, "absorption_edge's_rise_eV": 1.116, "optical_mass_in_electron_masses": 0.488, "optical_mass_by_axis": {"along a": 0.479, "along b": 0.496, "along c": 0.488}, "unscreened_plasma_energy_eV": 1.93, "states_at_the_fermi_level_per_eV_cm3": 2.2e+21}}, "band_at_the_fermi_surface": {"slope_over_the_undoped_band's": 0.79, "with_only_the_seven_nearest_put_down_to_the_array": 0.75, "with_the_array's_own_slowing": 0.56, "weight_kept_percent": 64, "on_the_dopant_percent": 16.0, "mostly_in_its_shell": "p", "on_the_replaced_atom_when_undoped_percent": 1.9}, "scattering_potential_for_electrons_eV_ang3": 260.0, "impurity_bands_in_the_gap": [{"mean_eV": 1.19, "range_eV": [1.08, 1.23], "filled_percent": 100, "on_the_dopant_percent": 24, "on_its_neighbours_percent": 53, "can_hold_electrons": 2}], "dopant's_own_levels": [{"shell": "p", "range_at_its_few_k_points_eV": [5.16, 5.69], "on_the_dopant_percent": 43}, {"shell": "p", "range_at_its_few_k_points_eV": [6.1, 6.21], "on_the_dopant_percent": 35}], "energies_looked_at_eV": [-1.2, 7.6], "notes": ["The dopant's effect on the Fermi level's depth is uncertain, as another method's note shows.", "The mass with the dopant is rough, and may change much with the cell, since the band keeps only 64% of its weight at the sampled k-points.", "Its k-mesh is too coarse to give a wide band's mean level or filling, and may part one such band into several entries."]}, "r²SCAN, a meta-GGA": {"k_mesh": "3×3×3, through Γ", "spin": "It was run without spin.", "outcome": "Each dopant gives 1 free electron to the host's conduction band, or 1.3×10²¹ cm⁻³.", "undoped_gap_eV": 2.658, "gap_change_eV": 0.363, "conduction_edge": {"shift_eV": 0.341, "weight_kept_percent": 75, "on_the_dopant_percent": 9.1, "split_between": [{"shift_eV": -1.903, "weight_percent": 19}, {"shift_eV": 0.341, "weight_percent": 75}]}, "valence_edge": {"shift_eV": -0.022, "weight_kept_percent": 83, "on_the_dopant_percent": 0.0}, "free_electrons": {"with_the_dopant": {"fermi_level_above_the_conduction_edge_eV": 0.682, "fermi_level_above_the_valence_edge_eV": 3.703, "absorption_edge's_rise_eV": 1.055, "optical_mass_in_electron_masses": 0.654, "unscreened_plasma_energy_eV": 1.67}, "undoped_in_a_uniform_background": {"gap_change_eV": -0.03, "fermi_level_above_the_conduction_edge_eV": 1.101, "absorption_edge's_rise_eV": 1.082, "optical_mass_in_electron_masses": 0.504, "unscreened_plasma_energy_eV": 1.9}, "undoped_with_rigid_bands": {"fermi_level_above_the_conduction_edge_eV": 1.096, "absorption_edge's_rise_eV": 1.106, "optical_mass_in_electron_masses": 0.505, "optical_mass_by_axis": {"along a": 0.496, "along b": 0.516, "along c": 0.505}, "unscreened_plasma_energy_eV": 1.9, "states_at_the_fermi_level_per_eV_cm3": 2.3e+21}, "rigid_bands'_change_with_spin_orbit_coupling": {"fermi_level's_depth_eV": 0.0, "optical_mass_percent": 0}}, "band_at_the_fermi_surface": {"slope_over_the_undoped_band's": 0.77, "with_only_the_seven_nearest_put_down_to_the_array": 0.73, "with_the_array's_own_slowing": 0.54, "weight_kept_percent": 64, "on_the_dopant_percent": 15.0, "mostly_in_its_shell": "p", "on_the_replaced_atom_when_undoped_percent": 1.9}, "scattering_potential_for_electrons_eV_ang3": 240.0, "impurity_bands_in_the_gap": [{"mean_eV": 0.88, "range_eV": [0.78, 0.93], "filled_percent": 100, "on_the_dopant_percent": 19, "on_its_neighbours_percent": 51, "can_hold_electrons": 2}], "dopant's_own_levels": [{"shell": "p", "range_at_its_few_k_points_eV": [4.05, 5.37], "on_the_dopant_percent": 37}], "energies_looked_at_eV": [-1.2, 6.5], "notes": ["The dopant's effect on the Fermi level's depth is uncertain. Against the uniform background it's -0.42 eV by the sampled k-points, but -0.37 eV by the two cells' own k-meshes, of a depth of 0.68 eV.", "The mass with the dopant is rough, and may change much with the cell, since the band keeps only 64% of its weight at the sampled k-points.", "Its k-mesh is too coarse to give a wide band's mean level or filling, and may part one such band into several entries."]}, "TASK, a meta-GGA made for band gaps": {"k_mesh": "3×3×3, through Γ", "spin": "It was run without spin.", "outcome": "The run's coarse k-mesh counts 1.00 free electrons for each dopant, but our finer estimate is unreliable here, so they are given no number, Fermi level or mass.", "undoped_gap_eV": 3.779, "conduction_edge": {"note": "It isn't well defined, since the dopant spreads its weight over levels that lie well apart.", "split_between": [{"shift_eV": -2.871, "weight_percent": 14}, {"shift_eV": 0.227, "weight_percent": 81}]}, "valence_edge": {"shift_eV": -0.015, "weight_kept_percent": 82, "on_the_dopant_percent": 0.0}, "impurity_bands_in_the_gap": [{"mean_eV": 0.98, "range_eV": [0.92, 1.03], "filled_percent": 100, "on_the_dopant_percent": 19, "on_its_neighbours_percent": 53, "can_hold_electrons": 2}], "dopant's_own_levels": [{"shell": "p", "range_at_its_few_k_points_eV": [4.79, 5.44], "on_the_dopant_percent": 44}, {"shell": "p", "range_at_its_few_k_points_eV": [5.72, 6.26], "on_the_dopant_percent": 34}], "energies_looked_at_eV": [-1.2, 7.5], "notes": ["Its k-mesh is too coarse to give a wide band's mean level or filling, and may part one such band into several entries."]}, "LAK, a meta-GGA made for gaps and bonding": {"k_mesh": "3×3×3, through Γ", "spin": "It was run without spin.", "outcome": "Each dopant gives 1 free electron to the host's conduction band, or 1.3×10²¹ cm⁻³.", "undoped_gap_eV": 2.852, "gap_change_eV": 0.367, "conduction_edge": {"shift_eV": 0.347, "weight_kept_percent": 77, "on_the_dopant_percent": 8.9, "split_between": [{"shift_eV": -2.051, "weight_percent": 18}, {"shift_eV": 0.347, "weight_percent": 76}]}, "valence_edge": {"shift_eV": -0.02, "weight_kept_percent": 82, "on_the_dopant_percent": 0.0}, "free_electrons": {"with_the_dopant": {"fermi_level_above_the_conduction_edge_eV": 0.678, "fermi_level_above_the_valence_edge_eV": 3.897, "absorption_edge's_rise_eV": 1.053, "optical_mass_in_electron_masses": 0.653, "unscreened_plasma_energy_eV": 1.67}, "undoped_in_a_uniform_background": {"gap_change_eV": -0.011, "fermi_level_above_the_conduction_edge_eV": 1.086, "absorption_edge's_rise_eV": 1.083, "optical_mass_in_electron_masses": 0.504, "unscreened_plasma_energy_eV": 1.9}, "undoped_with_rigid_bands": {"fermi_level_above_the_conduction_edge_eV": 1.084, "absorption_edge's_rise_eV": 1.092, "optical_mass_in_electron_masses": 0.505, "optical_mass_by_axis": {"along a": 0.496, "along b": 0.513, "along c": 0.505}, "unscreened_plasma_energy_eV": 1.9, "states_at_the_fermi_level_per_eV_cm3": 2.3e+21}}, "band_at_the_fermi_surface": {"slope_over_the_undoped_band's": 0.77, "with_only_the_seven_nearest_put_down_to_the_array": 0.73, "with_the_array's_own_slowing": 0.54, "weight_kept_percent": 64, "on_the_dopant_percent": 15.0, "mostly_in_its_shell": "p", "on_the_replaced_atom_when_undoped_percent": 2.0}, "scattering_potential_for_electrons_eV_ang3": 250.0, "impurity_bands_in_the_gap": [{"mean_eV": 0.92, "range_eV": [0.82, 0.97], "filled_percent": 100, "on_the_dopant_percent": 20, "on_its_neighbours_percent": 51, "can_hold_electrons": 2}], "dopant's_own_levels": [{"shell": "p", "range_at_its_few_k_points_eV": [4.25, 5.61], "on_the_dopant_percent": 37}], "energies_looked_at_eV": [-1.2, 6.7], "notes": ["The dopant's effect on the Fermi level's depth is uncertain. Against the uniform background it's -0.41 eV by the sampled k-points, but -0.36 eV by the two cells' own k-meshes, of a depth of 0.68 eV.", "The mass with the dopant is rough, and may change much with the cell, since the band keeps only 64% of its weight at the sampled k-points.", "Its k-mesh is too coarse to give a wide band's mean level or filling, and may part one such band into several entries."]}, "agreement": "The methods that give one agree on the number of free carriers. At the undoped lattice the gap widens in HSE06, r²SCAN and LAK. Against the rigid bands', the optical mass rises in HSE06, r²SCAN and LAK."}, "run_times": ["PBEsol relaxation of a doped cell in VASP, 12 runs (32 to 64 atoms): 61 to 776 s each on 8 vCPUs (AMD EPYC, Intel Xeon).", "r²SCAN relaxation of a doped cell in VASP, 7 runs (32 to 64 atoms): 1,142 to 5,066 s each on 32 vCPUs (AMD EPYC, Intel Xeon).", "r²SCAN relaxation of a doped cell in VASP, 4 runs (32 atoms): 2,109 to 3,004 s each on 16 vCPUs (AMD EPYC, Intel Xeon).", "r²SCAN bands of the doped cell in VASP (64 atoms): 509 s on 32 vCPUs (AMD EPYC).", "r²SCAN bands of the undoped cell in VASP (64 atoms): 362 s on 32 vCPUs (Intel Xeon).", "r²SCAN bands of the undoped cell with carriers in a uniform background in VASP (64 atoms): 513 s on 32 vCPUs (Intel Xeon).", "TASK bands of the doped cell in VASP (64 atoms): 543 s on 32 vCPUs (AMD EPYC).", "TASK bands of the undoped cell in VASP (64 atoms): 498 s on 32 vCPUs (AMD EPYC).", "TASK bands of the undoped cell with carriers in a uniform background in VASP (64 atoms): 613 s on 32 vCPUs (AMD EPYC).", "LAK bands of the doped cell in VASP (64 atoms): 582 s on 32 vCPUs (AMD EPYC).", "LAK bands of the undoped cell in VASP (64 atoms): 369 s on 32 vCPUs (AMD EPYC).", "LAK bands of the undoped cell with carriers in a uniform background in VASP (64 atoms): 473 s on 32 vCPUs (AMD EPYC).", "HSE06 bands of the doped cell in VASP (64 atoms): 2,952 s on 32 vCPUs (Intel Xeon).", "HSE06 bands of the undoped cell in VASP (64 atoms): 3,772 s on 32 vCPUs (Intel Xeon).", "HSE06 bands of the undoped cell with carriers in a uniform background in VASP (64 atoms): 2,348 s on 32 vCPUs (AMD EPYC).", "r²SCAN stress of the doped cell in VASP (64 atoms): 1,044 s on 16 vCPUs (AMD EPYC).", "r²SCAN stress of the undoped cell in VASP (64 atoms): 757 s on 16 vCPUs (AMD EPYC)."]}